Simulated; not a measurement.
{"formula": "YbU(PO4)2", "space_group": "C2", "property": "electric field gradients and quadrupole couplings", "method": {"name": "r²SCAN+U (U = 1 eV on uranium)", "program": "dft", "known_error": "In our tests on 74 crystals, none a known magnet or with a U, 83 quadrupole couplings lay typically 10% from the measured ones, but small ones can be far off, and in four salts with nearly degenerate d orbitals Fe's Mössbauer splittings were mostly 1.6 to 3 times too large."}, "notes": ["The gradients are for atoms at rest. Vzz is the tensor's principal value of largest size. A coupling is the size of eQVzz/h, for the isotope's tabulated quadrupole moment Q (Stone, IAEA, INDC(NDS)-0833, 2021). A site's number counts its element's sites in the structure's order.", "Spin–orbit coupling is left out, which can move the gradients at and beside Yb and U. In our tests it moved some heavy elements' by next to nothing, and Bi's in Bi₂Se₃ by over half.", "The gradients are those of the magnetic state, whose order, uneven filling of the orbitals or slight distortion can give a site a gradient or an asymmetry that the structure's symmetry forbids. Where it makes a site's atoms differ, the largest is given. An NQR line leaves out the hyperfine field of that order, which would split it.", "The remaining notes are on the crystal's structure and ground state.", "r²SCAN binds trivalent Yb too weakly, by about 0.6 eV for each Yb atom beyond its usual error, and divalent YbCl₂ by 0.4, in our tests against measurement. It also puts Yb's filled 4f levels too high, which narrows the gap of a compound of divalent Yb or closes it.", "The ground state's moments on uranium are the spins alone, without the orbital moments that spin–orbit coupling brings. The real moments on uranium, and their order, may be quite different, or they may vanish.", "r²SCAN+U can choose the wrong magnetic order, or give one to a crystal that really has none."], "caution": "Some of these results are doubtful; see the notes after them.", "values": {"sites": {"Yb": {"Vzz_1e21_V_per_m2": null}, "U": {"Vzz_1e21_V_per_m2": null}, "P": {"Vzz_1e21_V_per_m2": 1.96, "asymmetry": 0.66}, "O1": {"Vzz_1e21_V_per_m2": 7.26, "asymmetry": 0.21, "Vzz_axis": "towards a neighbouring P", "isotope": "17O", "quadrupole_coupling_size_MHz": 4.49, "highest_NQR_line_MHz": 1.34}, "O2": {"Vzz_1e21_V_per_m2": 8.26, "asymmetry": 0.39, "Vzz_axis": "towards a neighbouring P", "isotope": "17O", "quadrupole_coupling_size_MHz": 5.12, "highest_NQR_line_MHz": 1.49}, "O3": {"Vzz_1e21_V_per_m2": 7.79, "asymmetry": 0.39, "Vzz_axis": "towards a neighbouring P", "isotope": "17O", "quadrupole_coupling_size_MHz": 4.82, "highest_NQR_line_MHz": 1.41}, "O4": {"Vzz_1e21_V_per_m2": 7.6, "asymmetry": 0.33, "Vzz_axis": "towards a neighbouring P", "isotope": "17O", "quadrupole_coupling_size_MHz": 4.7, "highest_NQR_line_MHz": 1.38}}}, "structure": {"cell": {"a": 7.493, "b": 5.059, "c": 7.977, "beta": 91.56}, "sites": [["Yb", "2a", 0, 0, 0], ["U", "2b", 0, 0.9843, 0.5], ["P", "4c", 0.1076, 0.4335, 0.7572], ["O", "4c", 0.0548, 0.244, 0.2513], ["O", "4c", 0.0536, 0.7262, 0.7579], ["O", "4c", 0.213, 0.354, 0.915], ["O", "4c", 0.2017, 0.3729, 0.5892]], "relaxed_in": "r²SCAN+U (U = 1 eV on uranium)", "starting_structure": "a calculated one from the Alexandria database"}, "ground_state": {"method": "r²SCAN+U", "program": "dft", "energy_above_hull_meV_per_atom": 0, "magnetic_order": "antiferromagnetic"}, "notes_on_the_results": {"notes": ["In 10²¹ V/m², Vzz comes out as −16.8 (asymmetry 0.48) at Yb and −44.3 (asymmetry 0.36) at U. That isn't given as a value, since the f shell may be partly filled, and this calculation can't be relied on for which of its orbitals are filled.", "At P, a coarser mesh of k-points may change the gradient by up to a quarter, or by 0.04 × 10²¹ V/m² where it is small.", "The remaining notes are on the crystal's structure and ground state.", "The electrons with a U may settle in several states, and this is the lowest that a search found in this cell.", "The ground state's Fermi level lies less than 0.1 eV above a gap of about 0.6 eV, with 2 electrons between them for every 24 atoms, and less than 0.1 eV below a gap of about 1.5 eV, with 2 holes between them for every 24 atoms.", "The crystal comes out as a metal with its U, which suits insulators: a U favours moments, and an order of charges or orbitals that would open a gap can be missed.", "A further run with spin–orbit coupling ended with markedly other moments than the ground state's, which may or may not be the coupling's doing."]}, "run_times": {"this_property": ["r²SCAN+U single point with electric field gradients, with its SCF unconverged, 8 runs (24 atoms, spin-polarised): from 10 min (330 k-points) to 2.0 h (686 k-points) on 16 vCPUs, summing to 6.7 h.", "r²SCAN+U single point with electric field gradients, 4 runs (24 atoms, spin-polarised): from 76 min (686 k-points) to 1.7 h (330 k-points) on 32 vCPUs (Intel Xeon), summing to 6.0 h.", "r²SCAN+U single point, with its SCF unconverged (24 atoms, 384 k-points, spin-polarised): 24 min on 16 vCPUs (Intel Xeon).", "r²SCAN+U single point (24 atoms, 384 k-points, spin-polarised): 2.2 h on 32 vCPUs (Intel Xeon).", "Together these used 375 vCPU-hours."]}}